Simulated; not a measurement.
{"material": "amorphous Ba₀.₈La₀.₂O₁.₁ on GaN", "family": "amorphous insulators on GaN and silicon carbide", "design": {"channel": "GaN", "host": "Ba", "guest": "La", "share": 0.2, "nitrogen": 0}, "what": "one periodic stack of amorphous Ba₀.₈La₀.₂O₁.₁ and GaN(0001), with two interfaces", "formula": "Ba32Ga120La8H18N120O53", "method": "Quenched from the melt with the learned potential PET-MAD, and partly relaxed in r²SCAN with the channel's inner planes held. The barriers use this stack's line-up, HSE06 edges for the channel, and dielectric-dependent PBE0 edges for the vibrating glass. The channel is two mirrored halves, whose backs are capped with hydrogen and face each other across a gap.", "check_against_measurements": {"summary": "Barriers for holes were compared with 18 photoemission values from three groups, mostly of simple oxides on GaN. A change of insulator within one group's values was 0.63 eV off, against 1.03 eV for predicting no change, but among the metal oxides alone it was hardly better than predicting no change. Barriers for electrons failed the same check (1.6 eV off, no better than no change), and oxynitrides, the interface's own dipole and the other properties are unchecked.", "properties": {"barrier for holes": {"bar": "missed, with an error in a change of 0.63 eV, where 0.5 was allowed and predicting no change gives 1.03", "least_change_taken_as_resolved": "0.65 eV"}}, "failed": {"barrier for electrons": "an error in a change of 1.63 eV, against a bar of 0.50 and 1.60 for predicting no change"}}, "known_limit": "Against 12 measured cases on GaN and SiC, ten of this method's conduction edges were within about 0.8 eV, as often high as low. MgO's was about 3 eV too low, and that of an oxide of Al and Ti 1.5 eV too high. So a change in the barrier for electrons between insulators was no better than predicting none.", "caveats": ["By our own rule, a cell is partly crystallised if its cations' strongest Bragg peak is over half a perfect crystal's. Glassy ones have 0.15 to 0.4 of it, and some lie between.", "The hybrid's gaps of these glasses can miss those of real films by about 2 eV either way. Silica's is 9.9 eV against a measured 8.9 (Afanas'ev and Stesmans, 2000), and MgO's barriers on GaN are 2.3 eV for holes and 0.1 for electrons, against a measured 1.2 and 2.8 (Supardan and colleagues, 2019)."], "quench_ps": 13.8, "partly_crystallised": false, "strongest_bragg_peak_of_the_cations": 0.335, "barriers_ev": {"electrons": 0.942, "holes": 0.111}, "r2scan_gap_at_one_k_point_ev": 1.91, "largest_force_left_ev_angstrom": 0.293, "structure_from_learned_potential": {"lattice_angstrom": [[9.567, 5.524, 0.0], [-9.567, 5.524, 0.0], [0.0, 0.0, 50.459]], "sites_fractional": [["Ga", 0.0104, 0.5138, 0.5598], ["Ga", 0.1887, 0.8395, 0.5587], ["Ga", 0.0052, 0.9989, 0.5591], ["Ga", 0.1666, 0.3399, 0.5591], ["Ga", 0.3568, 0.6777, 0.5545], ["Ga", 0.3394, 0.1778, 0.5565], ["Ga", 0.5026, 0.5024, 0.5469], ["Ga", 0.6493, 0.8231, 0.5539], ["Ga", 0.502, 0.0093, 0.5461], ["Ga", 0.6804, 0.3411, 0.558], ["Ga", 0.8353, 0.6707, 0.5586], ["Ga", 0.8239, 0.1537, 0.5581], ["N", 0.1823, 0.6707, 0.5444], ["N", 0.3356, 0.0107, 0.5421], ["N", 0.1674, 0.1721, 0.5449], ["N", 0.334, 0.5009, 0.5424], ["N", 0.503, 0.8456, 0.539], ["N", 0.511, 0.3391, 0.5426], ["N", 0.6705, 0.6695, 0.5419], ["N", 0.8302, 0.9893, 0.5448], ["N", 0.6719, 0.1736, 0.5424], ["N", 0.8421, 0.5088, 0.5445], ["N", 0.0113, 0.8337, 0.5459], ["N", 0.9942, 0.3322, 0.5464], ["Ga", 0.1674, 0.6669, 0.5054], ["Ga", 0.3299, 0.0002, 0.5034], ["Ga", 0.1657, 0.1673, 0.5058], ["Ga", 0.3301, 0.4989, 0.5034], ["Ga", 0.5001, 0.8329, 0.5015], ["Ga", 0.5015, 0.3312, 0.5037], ["Ga", 0.6704, 0.669, 0.5032], ["Ga", 0.8343, 0.9995, 0.5055], ["Ga", 0.6708, 0.1706, 0.5035], ["Ga", 0.8353, 0.5019, 0.5058], ["Ga", 0.0016, 0.8335, 0.5063], ["Ga", 0.9991, 0.3339, 0.5065], ["N", 0.0, 0.5, 0.4919], ["N", 0.1667, 0.8333, 0.4919], ["N", 0.0, 0.0, 0.4919], ["N", 0.1667, 0.3333, 0.4919], ["N", 0.3333, 0.6667, 0.4919], ["N", 0.3333, 0.1667, 0.4919], ["N", 0.5, 0.5, 0.4919], ["N", 0.6667, 0.8333, 0.4919], ["N", 0.5, 0.0, 0.4919], ["N", 0.6667, 0.3333, 0.4919], ["N", 0.8333, 0.6667, 0.4919], ["N", 0.8333, 0.1667, 0.4919], ["Ga", 0.0, 0.5, 0.4531], ["Ga", 0.1667, 0.8333, 0.4531], ["Ga", 0.0, 0.0, 0.4531], ["Ga", 0.1667, 0.3333, 0.4531], ["Ga", 0.3333, 0.6667, 0.4531], ["Ga", 0.3333, 0.1667, 0.4531], ["Ga", 0.5, 0.5, 0.4531], ["Ga", 0.6667, 0.8333, 0.4531], ["Ga", 0.5, 0.0, 0.4531], ["Ga", 0.6667, 0.3333, 0.4531], ["Ga", 0.8333, 0.6667, 0.4531], ["Ga", 0.8333, 0.1667, 0.4531], ["N", 0.1667, 0.6667, 0.4404], ["N", 0.3333, 1.0, 0.4404], ["N", 0.1667, 0.1667, 0.4404], ["N", 0.3333, 0.5, 0.4404], ["N", 0.5, 0.8333, 0.4404], ["N", 0.5, 0.3333, 0.4404], ["N", 0.6667, 0.6667, 0.4404], ["N", 0.8333, 1.0, 0.4404], ["N", 0.6667, 0.1667, 0.4404], ["N", 0.8333, 0.5, 0.4404], ["N", 0.0, 0.8333, 0.4404], ["N", 1.0, 0.3333, 0.4404], ["Ga", 0.1667, 0.6667, 0.4016], ["Ga", 0.3333, 1.0, 0.4016], ["Ga", 0.1667, 0.1667, 0.4016], ["Ga", 0.3333, 0.5, 0.4016], ["Ga", 0.5, 0.8333, 0.4016], ["Ga", 0.5, 0.3333, 0.4016], ["Ga", 0.6667, 0.6667, 0.4016], ["Ga", 0.8333, 1.0, 0.4016], ["Ga", 0.6667, 0.1667, 0.4016], ["Ga", 0.8333, 0.5, 0.4016], ["Ga", 0.0, 0.8333, 0.4016], ["Ga", 1.0, 0.3333, 0.4016], ["N", 0.0, 0.5, 0.3889], ["N", 0.1667, 0.8333, 0.3889], ["N", 0.0, 0.0, 0.3889], ["N", 0.1667, 0.3333, 0.3889], ["N", 0.3333, 0.6667, 0.3889], ["N", 0.3333, 0.1667, 0.3889], ["N", 0.5, 0.5, 0.3889], ["N", 0.6667, 0.8333, 0.3889], ["N", 0.5, 0.0, 0.3889], ["N", 0.6667, 0.3333, 0.3889], ["N", 0.8333, 0.6667, 0.3889], ["N", 0.8333, 0.1667, 0.3889], ["Ga", 0.0, 0.5, 0.3502], ["Ga", 0.1667, 0.8333, 0.3502], ["Ga", 0.0, 0.0, 0.3502], ["Ga", 0.1667, 0.3333, 0.3502], ["Ga", 0.3333, 0.6667, 0.3502], ["Ga", 0.3333, 0.1667, 0.3502], ["Ga", 0.5, 0.5, 0.3502], ["Ga", 0.6667, 0.8333, 0.3502], ["Ga", 0.5, 0.0, 0.3502], ["Ga", 0.6667, 0.3333, 0.3502], ["Ga", 0.8333, 0.6667, 0.3502], ["Ga", 0.8333, 0.1667, 0.3502], ["N", 0.1667, 0.6667, 0.3375], ["N", 0.3333, 1.0, 0.3375], ["N", 0.1667, 0.1667, 0.3375], ["N", 0.3333, 0.5, 0.3375], ["N", 0.5, 0.8333, 0.3375], ["N", 0.5, 0.3333, 0.3375], ["N", 0.6667, 0.6667, 0.3375], ["N", 0.8333, 1.0, 0.3375], ["N", 0.6667, 0.1667, 0.3375], ["N", 0.8333, 0.5, 0.3375], ["N", 0.0, 0.8333, 0.3375], ["N", 1.0, 0.3333, 0.3375], ["H", 0.3333, 1.0, 0.3173], ["H", 0.1667, 0.1667, 0.3173], ["H", 0.3333, 0.5, 0.3173], ["H", 0.5, 0.8333, 0.3173], ["H", 0.6667, 0.6667, 0.3173], ["H", 0.6667, 0.1667, 0.3173], ["H", 0.8333, 0.5, 0.3173], ["H", 0.0, 0.8333, 0.3173], ["H", 1.0, 0.3333, 0.3173], ["Ga", 0.9958, 0.4949, 0.9973], ["Ga", 0.1702, 0.8416, 0.9974], ["Ga", 0.9918, 0.9914, 0.0098], ["Ga", 0.1797, 0.325, 0.0016], ["Ga", 0.3252, 0.6594, 0.999], ["Ga", 0.3256, 0.1803, 0.0018], ["Ga", 0.498, 0.4986, 0.0088], ["Ga", 0.6537, 0.825, 0.998], ["Ga", 0.5033, 0.0073, 0.9975], ["Ga", 0.6594, 0.334, 0.9986], ["Ga", 0.8307, 0.6634, 0.9976], ["Ga", 0.8459, 0.1667, 0.9963], ["N", 0.1616, 0.668, 0.0109], ["N", 0.3358, 0.0116, 0.0112], ["N", 0.1556, 0.1558, 0.0169], ["N", 0.3319, 0.4991, 0.0147], ["N", 0.492, 0.8323, 0.0115], ["N", 0.4971, 0.3321, 0.0152], ["N", 0.6665, 0.6666, 0.0128], ["N", 0.8235, 0.9921, 0.0122], ["N", 0.6765, 0.1717, 0.0104], ["N", 0.8301, 0.4981, 0.0115], ["N", 0.9972, 0.8266, 0.0128], ["N", 0.0105, 0.3331, 0.0111], ["Ga", 0.1654, 0.6665, 0.0502], ["Ga", 0.334, 0.0009, 0.0504], ["Ga", 0.1673, 0.1672, 0.0544], ["Ga", 0.3314, 0.5007, 0.0531], ["Ga", 0.4984, 0.8334, 0.0504], ["Ga", 0.5006, 0.3314, 0.0533], ["Ga", 0.6696, 0.6694, 0.052], ["Ga", 0.829, 0.9999, 0.0519], ["Ga", 0.6682, 0.1673, 0.0499], ["Ga", 0.8331, 0.4994, 0.0504], ["Ga", 0.0004, 0.8294, 0.0521], ["Ga", 0.0006, 0.3335, 0.0504], ["N", 0.0, 0.5, 0.0642], ["N", 0.1667, 0.8333, 0.0642], ["N", 0.0, 0.0, 0.0642], ["N", 0.1667, 0.3333, 0.0642], ["N", 0.3333, 0.6667, 0.0642], ["N", 0.3333, 0.1667, 0.0642], ["N", 0.5, 0.5, 0.0642], ["N", 0.6667, 0.8333, 0.0642], ["N", 0.5, 0.0, 0.0642], ["N", 0.6667, 0.3333, 0.0642], ["N", 0.8333, 0.6667, 0.0642], ["N", 0.8333, 0.1667, 0.0642], ["Ga", 0.0, 0.5, 0.1029], ["Ga", 0.1667, 0.8333, 0.1029], ["Ga", 0.0, 0.0, 0.1029], ["Ga", 0.1667, 0.3333, 0.1029], ["Ga", 0.3333, 0.6667, 0.1029], ["Ga", 0.3333, 0.1667, 0.1029], ["Ga", 0.5, 0.5, 0.1029], ["Ga", 0.6667, 0.8333, 0.1029], ["Ga", 0.5, 0.0, 0.1029], ["Ga", 0.6667, 0.3333, 0.1029], ["Ga", 0.8333, 0.6667, 0.1029], ["Ga", 0.8333, 0.1667, 0.1029], ["N", 0.1667, 0.6667, 0.1156], ["N", 0.3333, 1.0, 0.1156], ["N", 0.1667, 0.1667, 0.1156], ["N", 0.3333, 0.5, 0.1156], ["N", 0.5, 0.8333, 0.1156], ["N", 0.5, 0.3333, 0.1156], ["N", 0.6667, 0.6667, 0.1156], ["N", 0.8333, 1.0, 0.1156], ["N", 0.6667, 0.1667, 0.1156], ["N", 0.8333, 0.5, 0.1156], ["N", 0.0, 0.8333, 0.1156], ["N", 1.0, 0.3333, 0.1156], ["Ga", 0.1667, 0.6667, 0.1544], ["Ga", 0.3333, 1.0, 0.1544], ["Ga", 0.1667, 0.1667, 0.1544], ["Ga", 0.3333, 0.5, 0.1544], ["Ga", 0.5, 0.8333, 0.1544], ["Ga", 0.5, 0.3333, 0.1544], ["Ga", 0.6667, 0.6667, 0.1544], ["Ga", 0.8333, 1.0, 0.1544], ["Ga", 0.6667, 0.1667, 0.1544], ["Ga", 0.8333, 0.5, 0.1544], ["Ga", 0.0, 0.8333, 0.1544], ["Ga", 1.0, 0.3333, 0.1544], ["N", 0.0, 0.5, 0.1671], ["N", 0.1667, 0.8333, 0.1671], ["N", 0.0, 0.0, 0.1671], ["N", 0.1667, 0.3333, 0.1671], ["N", 0.3333, 0.6667, 0.1671], ["N", 0.3333, 0.1667, 0.1671], ["N", 0.5, 0.5, 0.1671], ["N", 0.6667, 0.8333, 0.1671], ["N", 0.5, 0.0, 0.1671], ["N", 0.6667, 0.3333, 0.1671], ["N", 0.8333, 0.6667, 0.1671], ["N", 0.8333, 0.1667, 0.1671], ["Ga", 0.0, 0.5, 0.2059], ["Ga", 0.1667, 0.8333, 0.2059], ["Ga", 0.0, 0.0, 0.2059], ["Ga", 0.1667, 0.3333, 0.2059], ["Ga", 0.3333, 0.6667, 0.2059], ["Ga", 0.3333, 0.1667, 0.2059], ["Ga", 0.5, 0.5, 0.2059], ["Ga", 0.6667, 0.8333, 0.2059], ["Ga", 0.5, 0.0, 0.2059], ["Ga", 0.6667, 0.3333, 0.2059], ["Ga", 0.8333, 0.6667, 0.2059], ["Ga", 0.8333, 0.1667, 0.2059], ["N", 0.1667, 0.6667, 0.2186], ["N", 0.3333, 1.0, 0.2186], ["N", 0.1667, 0.1667, 0.2186], ["N", 0.3333, 0.5, 0.2186], ["N", 0.5, 0.8333, 0.2186], ["N", 0.5, 0.3333, 0.2186], ["N", 0.6667, 0.6667, 0.2186], ["N", 0.8333, 1.0, 0.2186], ["N", 0.6667, 0.1667, 0.2186], ["N", 0.8333, 0.5, 0.2186], ["N", 0.0, 0.8333, 0.2186], ["N", 1.0, 0.3333, 0.2186], ["H", 0.3333, 1.0, 0.2388], ["H", 0.1667, 0.1667, 0.2388], ["H", 0.3333, 0.5, 0.2388], ["H", 0.5, 0.8333, 0.2388], ["H", 0.6667, 0.6667, 0.2388], ["H", 0.6667, 0.1667, 0.2388], ["H", 0.8333, 0.5, 0.2388], ["H", 0.0, 0.8333, 0.2388], ["H", 1.0, 0.3333, 0.2388], ["Ba", 0.9273, 0.3233, 0.6167], ["O", 0.9607, 0.6378, 0.8442], ["O", 0.2562, 0.3141, 0.7686], ["O", 0.2624, 0.8665, 0.5926], ["O", 0.1996, 0.9112, 0.7288], ["O", 0.5115, 0.0247, 0.9617], ["Ba", 0.3387, 0.32, 0.8145], ["Ba", 0.044, 0.6389, 0.7437], ["O", 0.2953, 0.0899, 0.8458], ["O", 0.5775, 0.9348, 0.7928], ["O", 0.3923, 0.5768, 0.8087], ["O", 0.1846, 0.3807, 0.5945], ["O", 0.971, 0.4028, 0.7209], ["O", 0.3395, 0.7662, 0.6672], ["O", 0.6228, 0.9776, 0.7183], ["Ba", 0.9488, 0.4407, 0.8709], ["O", 0.5051, 0.7244, 0.5821], ["O", 0.0954, 0.3204, 0.8511], ["Ba", 0.7847, 0.7044, 0.8739], ["Ba", 0.3045, 0.9797, 0.6807], ["Ba", 0.504, 0.0965, 0.6127], ["La", 0.5377, 0.2869, 0.8745], ["O", 0.2625, 0.6441, 0.7568], ["Ba", 0.1365, 0.3968, 0.9404], ["O", 0.767, 0.0987, 0.5924], ["Ba", 0.4493, 0.8068, 0.9355], ["O", 0.6405, 0.8012, 0.9623], ["O", 0.738, 0.4459, 0.9003], ["O", 0.0723, 0.3015, 0.6574], ["Ba", 0.8715, 0.1815, 0.8189], ["Ba", 0.3495, 0.1061, 0.9391], ["O", 0.3012, 0.3662, 0.7133], ["O", 0.606, 0.6795, 0.7133], ["O", 0.4846, 0.2432, 0.6489], ["Ba", 0.6161, 0.9658, 0.8736], ["Ba", 0.1899, 0.4907, 0.6904], ["O", 0.3623, 0.3142, 0.8994], ["O", 0.8903, 0.1536, 0.9614], ["Ba", 0.7636, 0.4928, 0.811], ["La", 0.5648, 0.7996, 0.6811], ["Ba", 0.1318, 0.1337, 0.876], ["La", 0.0488, 0.2882, 0.7543], ["La", 0.2866, 0.1563, 0.7405], ["La", 0.4357, 0.0284, 0.8151], ["Ba", 0.5122, 0.424, 0.687], ["Ba", 0.7267, 0.2445, 0.9385], ["Ba", 0.7126, 0.2124, 0.7024], ["Ba", 0.4367, 0.5564, 0.7522], ["O", 0.4004, 0.1434, 0.7809], ["Ba", 0.2011, 0.1928, 0.6225], ["O", 0.7682, 0.9826, 0.6618], ["O", 0.3802, 0.2115, 0.5912], ["O", 0.9488, 0.0876, 0.7823], ["O", 0.1611, 0.577, 0.9001], ["Ba", 0.0359, 0.7843, 0.6175], ["La", 0.2065, 0.6165, 0.8038], ["Ba", 0.8778, 0.9222, 0.9428], ["O", 0.7958, 0.677, 0.5938], ["O", 0.763, 0.7218, 0.7888], ["O", 0.5133, 0.093, 0.9016], ["O", 0.2133, 0.8253, 0.8017], ["O", 0.1712, 0.8764, 0.9622], ["O", 0.805, 0.917, 0.8415], ["Ba", 0.5721, 0.4583, 0.6138], ["O", 0.5146, 0.6196, 0.6482], ["O", 0.6014, 0.3361, 0.9646], ["O", 0.587, 0.7357, 0.8991], ["O", 0.9686, 0.4629, 0.9617], ["O", 0.0985, 0.9829, 0.6582], ["O", 0.6473, 0.2068, 0.8397], ["O", 0.8267, 0.6826, 0.9619], ["La", 0.6126, 0.7739, 0.8141], ["O", 0.0184, 0.8826, 0.8998], ["Ba", 0.4253, 0.9273, 0.7504], ["Ba", 0.3563, 0.5513, 0.8719], ["O", 0.0082, 0.9933, 0.5954], ["O", 0.304, 0.6035, 0.9645], ["Ba", 0.313, 0.6356, 0.6199], ["Ba", 0.1934, 0.827, 0.866], ["Ba", 0.5824, 0.5272, 0.9388], ["O", 0.0009, 0.1009, 0.7243], ["O", 0.9942, 0.4288, 0.7888], ["O", 0.6919, 0.3307, 0.5938], ["O", 0.2789, 0.2799, 0.9738], ["Ba", 0.7549, 0.8835, 0.6147], ["O", 0.0331, 0.5569, 0.5952], ["La", 0.9913, 0.0889, 0.6792], ["O", 0.48, 0.1995, 0.7153], ["Ba", 0.7808, 0.9049, 0.7456], ["Ba", 0.0151, 0.6725, 0.933], ["Ba", 0.0062, 0.908, 0.8056], ["O", 0.4086, 0.8083, 0.8483], ["O", 0.5826, 0.4795, 0.8434]]}, "structure_after_r2scan": {"lattice_angstrom": [[9.567, 5.524, 0.0], [-9.567, 5.524, 0.0], [0.0, 0.0, 50.459]], "sites_fractional": [["Ga", 0.0073, 0.5094, 0.5596], ["Ga", 0.1858, 0.8375, 0.5584], ["Ga", 0.0031, 0.9961, 0.5588], ["Ga", 0.1615, 0.3348, 0.5588], ["Ga", 0.3544, 0.6761, 0.5547], ["Ga", 0.3385, 0.1763, 0.5581], ["Ga", 0.501, 0.5027, 0.5491], ["Ga", 0.6482, 0.8224, 0.5536], ["Ga", 0.5008, 0.0073, 0.547], ["Ga", 0.6773, 0.3383, 0.5576], ["Ga", 0.8326, 0.6667, 0.5588], ["Ga", 0.8218, 0.1517, 0.5576], ["N", 0.1798, 0.6683, 0.5443], ["N", 0.3352, 0.0103, 0.5424], ["N", 0.1671, 0.1694, 0.545], ["N", 0.3315, 0.4985, 0.5428], ["N", 0.501, 0.8437, 0.5391], ["N", 0.5078, 0.3382, 0.5434], ["N", 0.669, 0.6682, 0.542], ["N", 0.8293, 0.9882, 0.5444], ["N", 0.6698, 0.1713, 0.542], ["N", 0.8399, 0.5061, 0.5442], ["N", 0.0085, 0.8305, 0.5456], ["N", 0.9914, 0.3295, 0.5457], ["Ga", 0.1672, 0.6665, 0.5056], ["Ga", 0.3302, 0.0007, 0.5039], ["Ga", 0.1662, 0.1671, 0.5061], ["Ga", 0.3305, 0.4986, 0.5039], ["Ga", 0.4999, 0.8332, 0.5017], ["Ga", 0.5011, 0.3318, 0.5044], ["Ga", 0.6696, 0.668, 0.5036], ["Ga", 0.8341, 0.9992, 0.5055], ["Ga", 0.6701, 0.1699, 0.5036], ["Ga", 0.8351, 0.5016, 0.5058], ["Ga", 0.0011, 0.8328, 0.5064], ["Ga", 0.9985, 0.3335, 0.5064], ["N", 0.0, 0.5, 0.4919], ["N", 0.1667, 0.8333, 0.4919], ["N", 0.0, 0.0, 0.4919], ["N", 0.1667, 0.3333, 0.4919], ["N", 0.3333, 0.6667, 0.4919], ["N", 0.3333, 0.1667, 0.4919], ["N", 0.5, 0.5, 0.4919], ["N", 0.6667, 0.8333, 0.4919], ["N", 0.5, 0.0, 0.4919], ["N", 0.6667, 0.3333, 0.4919], ["N", 0.8333, 0.6667, 0.4919], ["N", 0.8333, 0.1667, 0.4919], ["Ga", 0.0, 0.5, 0.4531], ["Ga", 0.1667, 0.8333, 0.4531], ["Ga", 0.0, 0.0, 0.4531], ["Ga", 0.1667, 0.3333, 0.4531], ["Ga", 0.3333, 0.6667, 0.4531], ["Ga", 0.3333, 0.1667, 0.4531], ["Ga", 0.5, 0.5, 0.4531], ["Ga", 0.6667, 0.8333, 0.4531], ["Ga", 0.5, 0.0, 0.4531], ["Ga", 0.6667, 0.3333, 0.4531], ["Ga", 0.8333, 0.6667, 0.4531], ["Ga", 0.8333, 0.1667, 0.4531], ["N", 0.1667, 0.6667, 0.4404], ["N", 0.3333, 1.0, 0.4404], ["N", 0.1667, 0.1667, 0.4404], ["N", 0.3333, 0.5, 0.4404], ["N", 0.5, 0.8333, 0.4404], ["N", 0.5, 0.3333, 0.4404], ["N", 0.6667, 0.6667, 0.4404], ["N", 0.8333, 1.0, 0.4404], ["N", 0.6667, 0.1667, 0.4404], ["N", 0.8333, 0.5, 0.4404], ["N", 0.0, 0.8333, 0.4404], ["N", 1.0, 0.3333, 0.4404], ["Ga", 0.1667, 0.6667, 0.4016], ["Ga", 0.3333, 1.0, 0.4016], ["Ga", 0.1667, 0.1667, 0.4016], ["Ga", 0.3333, 0.5, 0.4016], ["Ga", 0.5, 0.8333, 0.4016], ["Ga", 0.5, 0.3333, 0.4016], ["Ga", 0.6667, 0.6667, 0.4016], ["Ga", 0.8333, 1.0, 0.4016], ["Ga", 0.6667, 0.1667, 0.4016], ["Ga", 0.8333, 0.5, 0.4016], ["Ga", 0.0, 0.8333, 0.4016], ["Ga", 1.0, 0.3333, 0.4016], ["N", 0.0, 0.5, 0.3889], ["N", 0.1667, 0.8333, 0.3889], ["N", 0.0, 0.0, 0.3889], ["N", 0.1667, 0.3333, 0.3889], ["N", 0.3333, 0.6667, 0.3889], ["N", 0.3333, 0.1667, 0.3889], ["N", 0.5, 0.5, 0.3889], ["N", 0.6667, 0.8333, 0.3889], ["N", 0.5, 0.0, 0.3889], ["N", 0.6667, 0.3333, 0.3889], ["N", 0.8333, 0.6667, 0.3889], ["N", 0.8333, 0.1667, 0.3889], ["Ga", 0.0, 0.5, 0.3502], ["Ga", 0.1667, 0.8333, 0.3502], ["Ga", 0.0, 0.0, 0.3502], ["Ga", 0.1667, 0.3333, 0.3502], ["Ga", 0.3333, 0.6667, 0.3502], ["Ga", 0.3333, 0.1667, 0.3502], ["Ga", 0.5, 0.5, 0.3502], ["Ga", 0.6667, 0.8333, 0.3502], ["Ga", 0.5, 0.0, 0.3502], ["Ga", 0.6667, 0.3333, 0.3502], ["Ga", 0.8333, 0.6667, 0.3502], ["Ga", 0.8333, 0.1667, 0.3502], ["N", 0.1667, 0.6667, 0.3375], ["N", 0.3333, 1.0, 0.3375], ["N", 0.1667, 0.1667, 0.3375], ["N", 0.3333, 0.5, 0.3375], ["N", 0.5, 0.8333, 0.3375], ["N", 0.5, 0.3333, 0.3375], ["N", 0.6667, 0.6667, 0.3375], ["N", 0.8333, 1.0, 0.3375], ["N", 0.6667, 0.1667, 0.3375], ["N", 0.8333, 0.5, 0.3375], ["N", 0.0, 0.8333, 0.3375], ["N", 1.0, 0.3333, 0.3375], ["H", 0.3333, 1.0, 0.3173], ["H", 0.1667, 0.1667, 0.3173], ["H", 0.3333, 0.5, 0.3173], ["H", 0.5, 0.8333, 0.3173], ["H", 0.6667, 0.6667, 0.3173], ["H", 0.6667, 0.1667, 0.3173], ["H", 0.8333, 0.5, 0.3173], ["H", 0.0, 0.8333, 0.3173], ["H", 1.0, 0.3333, 0.3173], ["Ga", 0.996, 0.4947, 0.9972], ["Ga", 0.1673, 0.843, 0.997], ["Ga", 0.9928, 0.9925, 0.0097], ["Ga", 0.1796, 0.3257, 0.0016], ["Ga", 0.3255, 0.6613, 0.9987], ["Ga", 0.3276, 0.1813, 0.0015], ["Ga", 0.4954, 0.4966, 0.0069], ["Ga", 0.6569, 0.8262, 0.9977], ["Ga", 0.5037, 0.0054, 0.9976], ["Ga", 0.6596, 0.3322, 0.9987], ["Ga", 0.8295, 0.6602, 0.9976], ["Ga", 0.8478, 0.1662, 0.9962], ["N", 0.1616, 0.6699, 0.0107], ["N", 0.3356, 0.011, 0.0109], ["N", 0.1572, 0.1565, 0.0167], ["N", 0.3317, 0.5005, 0.0145], ["N", 0.4938, 0.8317, 0.0115], ["N", 0.4981, 0.3328, 0.0152], ["N", 0.6651, 0.6644, 0.0124], ["N", 0.8248, 0.9929, 0.0127], ["N", 0.677, 0.1704, 0.0105], ["N", 0.8302, 0.4962, 0.0118], ["N", 0.9951, 0.8261, 0.013], ["N", 0.0108, 0.3335, 0.0113], ["Ga", 0.1653, 0.6668, 0.0498], ["Ga", 0.334, 0.001, 0.0501], ["Ga", 0.1674, 0.1673, 0.0541], ["Ga", 0.3321, 0.5011, 0.0527], ["Ga", 0.4986, 0.8332, 0.0502], ["Ga", 0.5009, 0.3323, 0.053], ["Ga", 0.6687, 0.6684, 0.0514], ["Ga", 0.8289, 0.9999, 0.0518], ["Ga", 0.6684, 0.1673, 0.0497], ["Ga", 0.833, 0.4991, 0.0503], ["Ga", 0.9999, 0.8291, 0.0519], ["Ga", 0.0008, 0.3336, 0.0502], ["N", 0.0, 0.5, 0.0642], ["N", 0.1667, 0.8333, 0.0642], ["N", 0.0, 0.0, 0.0642], ["N", 0.1667, 0.3333, 0.0642], ["N", 0.3333, 0.6667, 0.0642], ["N", 0.3333, 0.1667, 0.0642], ["N", 0.5, 0.5, 0.0642], ["N", 0.6667, 0.8333, 0.0642], ["N", 0.5, 0.0, 0.0642], ["N", 0.6667, 0.3333, 0.0642], ["N", 0.8333, 0.6667, 0.0642], ["N", 0.8333, 0.1667, 0.0642], ["Ga", 0.0, 0.5, 0.1029], ["Ga", 0.1667, 0.8333, 0.1029], ["Ga", 0.0, 0.0, 0.1029], ["Ga", 0.1667, 0.3333, 0.1029], ["Ga", 0.3333, 0.6667, 0.1029], ["Ga", 0.3333, 0.1667, 0.1029], ["Ga", 0.5, 0.5, 0.1029], ["Ga", 0.6667, 0.8333, 0.1029], ["Ga", 0.5, 0.0, 0.1029], ["Ga", 0.6667, 0.3333, 0.1029], ["Ga", 0.8333, 0.6667, 0.1029], ["Ga", 0.8333, 0.1667, 0.1029], ["N", 0.1667, 0.6667, 0.1156], ["N", 0.3333, 1.0, 0.1156], ["N", 0.1667, 0.1667, 0.1156], ["N", 0.3333, 0.5, 0.1156], ["N", 0.5, 0.8333, 0.1156], ["N", 0.5, 0.3333, 0.1156], ["N", 0.6667, 0.6667, 0.1156], ["N", 0.8333, 1.0, 0.1156], ["N", 0.6667, 0.1667, 0.1156], ["N", 0.8333, 0.5, 0.1156], ["N", 0.0, 0.8333, 0.1156], ["N", 1.0, 0.3333, 0.1156], ["Ga", 0.1667, 0.6667, 0.1544], ["Ga", 0.3333, 1.0, 0.1544], ["Ga", 0.1667, 0.1667, 0.1544], ["Ga", 0.3333, 0.5, 0.1544], ["Ga", 0.5, 0.8333, 0.1544], ["Ga", 0.5, 0.3333, 0.1544], ["Ga", 0.6667, 0.6667, 0.1544], ["Ga", 0.8333, 1.0, 0.1544], ["Ga", 0.6667, 0.1667, 0.1544], ["Ga", 0.8333, 0.5, 0.1544], ["Ga", 0.0, 0.8333, 0.1544], ["Ga", 1.0, 0.3333, 0.1544], ["N", 0.0, 0.5, 0.1671], ["N", 0.1667, 0.8333, 0.1671], ["N", 0.0, 0.0, 0.1671], ["N", 0.1667, 0.3333, 0.1671], ["N", 0.3333, 0.6667, 0.1671], ["N", 0.3333, 0.1667, 0.1671], ["N", 0.5, 0.5, 0.1671], ["N", 0.6667, 0.8333, 0.1671], ["N", 0.5, 0.0, 0.1671], ["N", 0.6667, 0.3333, 0.1671], ["N", 0.8333, 0.6667, 0.1671], ["N", 0.8333, 0.1667, 0.1671], ["Ga", 0.0, 0.5, 0.2059], ["Ga", 0.1667, 0.8333, 0.2059], ["Ga", 0.0, 0.0, 0.2059], ["Ga", 0.1667, 0.3333, 0.2059], ["Ga", 0.3333, 0.6667, 0.2059], ["Ga", 0.3333, 0.1667, 0.2059], ["Ga", 0.5, 0.5, 0.2059], ["Ga", 0.6667, 0.8333, 0.2059], ["Ga", 0.5, 0.0, 0.2059], ["Ga", 0.6667, 0.3333, 0.2059], ["Ga", 0.8333, 0.6667, 0.2059], ["Ga", 0.8333, 0.1667, 0.2059], ["N", 0.1667, 0.6667, 0.2186], ["N", 0.3333, 1.0, 0.2186], ["N", 0.1667, 0.1667, 0.2186], ["N", 0.3333, 0.5, 0.2186], ["N", 0.5, 0.8333, 0.2186], ["N", 0.5, 0.3333, 0.2186], ["N", 0.6667, 0.6667, 0.2186], ["N", 0.8333, 1.0, 0.2186], ["N", 0.6667, 0.1667, 0.2186], ["N", 0.8333, 0.5, 0.2186], ["N", 0.0, 0.8333, 0.2186], ["N", 1.0, 0.3333, 0.2186], ["H", 0.3333, 1.0, 0.2388], ["H", 0.1667, 0.1667, 0.2388], ["H", 0.3333, 0.5, 0.2388], ["H", 0.5, 0.8333, 0.2388], ["H", 0.6667, 0.6667, 0.2388], ["H", 0.6667, 0.1667, 0.2388], ["H", 0.8333, 0.5, 0.2388], ["H", 0.0, 0.8333, 0.2388], ["H", 1.0, 0.3333, 0.2388], ["Ba", 0.9017, 0.3132, 0.6175], ["O", 0.9426, 0.5885, 0.8433], ["O", 0.2078, 0.278, 0.7707], ["O", 0.2578, 0.8613, 0.592], ["O", 0.1462, 0.8733, 0.7309], ["O", 0.5108, 0.0172, 0.962], ["Ba", 0.3006, 0.2937, 0.8163], ["Ba", 0.9812, 0.5864, 0.7438], ["O", 0.2969, 0.0771, 0.8487], ["O", 0.5441, 0.9063, 0.7893], ["O", 0.3493, 0.548, 0.8095], ["O", 0.1659, 0.3635, 0.5941], ["O", 0.9263, 0.3751, 0.7175], ["O", 0.2868, 0.7179, 0.665], ["O", 0.5442, 0.9283, 0.7126], ["Ba", 0.9257, 0.4056, 0.8723], ["O", 0.5019, 0.7188, 0.582], ["O", 0.0725, 0.2865, 0.8492], ["Ba", 0.7679, 0.6825, 0.8721], ["Ba", 0.2593, 0.9265, 0.6851], ["Ba", 0.5026, 0.0849, 0.6136], ["La", 0.5214, 0.2645, 0.8743], ["O", 0.2112, 0.6067, 0.7572], ["Ba", 0.1412, 0.3971, 0.9402], ["O", 0.7574, 0.0898, 0.5914], ["Ba", 0.4663, 0.8068, 0.9348], ["O", 0.6562, 0.8088, 0.9621], ["O", 0.7242, 0.4396, 0.9014], ["O", 0.0269, 0.2538, 0.6555], ["Ba", 0.8495, 0.1648, 0.8168], ["Ba", 0.3564, 0.1059, 0.9393], ["O", 0.2385, 0.3236, 0.7158], ["O", 0.5453, 0.6327, 0.7129], ["O", 0.5564, 0.2456, 0.6528], ["Ba", 0.6214, 0.956, 0.8737], ["Ba", 0.1437, 0.4528, 0.6878], ["O", 0.3469, 0.2832, 0.9012], ["O", 0.8993, 0.1551, 0.9619], ["Ba", 0.7322, 0.4562, 0.8112], ["La", 0.5147, 0.7557, 0.6802], ["Ba", 0.1207, 0.1107, 0.8766], ["La", 0.0119, 0.2549, 0.7498], ["La", 0.2457, 0.1217, 0.7431], ["La", 0.4198, 0.0119, 0.815], ["Ba", 0.4599, 0.3889, 0.6893], ["Ba", 0.7279, 0.238, 0.9384], ["Ba", 0.6567, 0.1811, 0.6975], ["Ba", 0.388, 0.5216, 0.7541], ["O", 0.3693, 0.1193, 0.7815], ["Ba", 0.1833, 0.1847, 0.6231], ["O", 0.726, 0.9205, 0.66], ["O", 0.3771, 0.2071, 0.5932], ["O", 0.9011, 0.0576, 0.7785], ["O", 0.1455, 0.5559, 0.8989], ["Ba", 0.035, 0.7775, 0.6177], ["La", 0.1562, 0.5799, 0.8033], ["Ba", 0.9027, 0.9177, 0.9445], ["O", 0.7914, 0.6653, 0.594], ["O", 0.7193, 0.696, 0.7873], ["O", 0.5263, 0.0868, 0.9028], ["O", 0.1986, 0.8036, 0.8079], ["O", 0.1559, 0.8838, 0.9624], ["O", 0.7805, 0.8924, 0.8389], ["Ba", 0.5811, 0.4442, 0.6185], ["O", 0.4459, 0.5457, 0.65], ["O", 0.5988, 0.3261, 0.9647], ["O", 0.5727, 0.7086, 0.8976], ["O", 0.9712, 0.4624, 0.9617], ["O", 0.0845, 0.9629, 0.6572], ["O", 0.6361, 0.1915, 0.839], ["O", 0.8283, 0.6709, 0.9618], ["La", 0.5696, 0.7491, 0.8139], ["O", 0.9951, 0.8633, 0.8998], ["Ba", 0.3723, 0.8857, 0.7509], ["Ba", 0.3474, 0.5389, 0.871], ["O", 0.002, 0.9859, 0.5948], ["O", 0.3066, 0.6121, 0.9639], ["Ba", 0.2922, 0.6092, 0.6187], ["Ba", 0.1787, 0.7975, 0.862], ["Ba", 0.5911, 0.5184, 0.936], ["O", 0.9284, 0.0637, 0.7214], ["O", 0.9387, 0.4058, 0.7864], ["O", 0.6856, 0.3196, 0.5929], ["O", 0.2873, 0.289, 0.9743], ["Ba", 0.7483, 0.8724, 0.6128], ["O", 0.0272, 0.5464, 0.5951], ["La", 0.9492, 0.0452, 0.6779], ["O", 0.4221, 0.1594, 0.7148], ["Ba", 0.7172, 0.8753, 0.7455], ["Ba", 0.02, 0.6683, 0.932], ["Ba", 0.9521, 0.885, 0.8026], ["O", 0.4171, 0.8004, 0.8488], ["O", 0.5527, 0.4512, 0.8446]]}, "definitions": "The barrier for holes is the channel's valence edge less the insulator's, and that for electrons is the insulator's conduction edge less the channel's. By our own rule, the glass's valence edge passes over one filled level for every 20 anions, which in oxides usually puts it 0.2 to 0.7 eV under the highest, and with nitrogen can put it further. Its conduction edge passes over up to as many empty levels that are spread over fewer than ten atoms.", "run_times": ["r²SCAN and HSE06 on the channel's crystal (4 atoms): 11 s on 16 vCPUs (Intel Xeon).", "melt, quench and vibrations of the glass with PET-MAD, 6 runs (84 atoms): 1,101 to 1,841 s each on 4 vCPUs (AMD EPYC).", "r²SCAN relaxation of the glass in the DFT code, 6 runs (84 atoms): 346 to 811 s each on 16 vCPUs (AMD EPYC, Intel Xeon).", "levels of the glass in the DFT code, once with HSE06 and twice with dielectric-dependent PBE0, 6 runs (84 atoms): 245 to 793 s each on 16 vCPUs (AMD EPYC, Intel Xeon).", "melt and quench of the insulator on the channel with PET-MAD, 10 runs (261 atoms): 665 to 2,372 s each on 16 vCPUs (AMD EPYC, Intel Xeon).", "r²SCAN relaxation of the stack in the DFT code, 10 runs (351 atoms): 612 to 1,919 s each on 16 vCPUs (Intel Xeon)."]}